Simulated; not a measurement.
{"formula": "BaY2Te4", "space_group": "Pnma", "property": "point defect", "of": {"defect": "Te vacancy", "site": ["Te", "4c", 0.3723, 0.25, 0.5292]}, "method": {"name": "HSE06 supercell at one k-point, with the atoms held where r²SCAN+rVV10 left them after a search in PBEsol, and corrected for its size", "program": "VASP 6.6.1, with our DFT code for the band gap and the permittivities, and pydefect 0.10.1 for the correction", "known_error": "Seven anion vacancies' levels were 0.5 eV from measured ones on average."}, "notes": ["A shallow level's depth isn't the hybrid's own, since the model takes its mass and permittivity from the study in r²SCAN.", "The remaining notes are on the crystal's structure and ground state.", "Without spin–orbit coupling, a narrow gap in r²SCAN+rVV10 of a compound of Sb, Te, Hg or Tl can be too wide as well as too narrow.", "With spin–orbit coupling a gap in r²SCAN+rVV10 is usually too narrow, so it needn't be nearer the real one than the gap without."], "caution": "Some of these results are doubtful; see the notes after them.", "values": {"host_band_gap_eV": 1.41, "stable_charges": [2, 1, 0], "further_charges_may_be_stable": true, "transition_levels": [{"charges": "+2/+1", "above_valence_band_eV": 1.3, "below_conduction_band_eV": 0.11, "kind": "shallow donor"}, {"charges": "+1/0", "above_valence_band_eV": 1.38, "below_conduction_band_eV": 0.03, "kind": "shallow donor"}]}, "structure": {"cell": {"a": 13.708, "b": 4.458, "c": 16.193}, "sites": [["Ba", "4c", 0.2385, 0.25, 0.1695], ["Y", "4c", 0.059, 0.25, 0.3906], ["Y", "4c", 0.0815, 0.25, 0.9036], ["Te", "4c", 0.0914, 0.25, 0.5765], ["Te", "4c", 0.2956, 0.25, 0.8387], ["Te", "4c", 0.3723, 0.25, 0.5292], ["Te", "4c", 0.4726, 0.25, 0.284]], "relaxed_in": "r²SCAN+rVV10", "starting_structure": "a measured one from the Crystallography Open Database"}, "ground_state": {"method": "r²SCAN+rVV10", "program": "our DFT code", "energy_above_hull_meV_per_atom": 0, "magnetic_order": "none"}, "notes_on_the_results": {"notes": ["Charges from +2 to 0 were calculated, in a supercell of 84 atoms whose images lie 13.4 Å apart. There, at one mean-value k-point, away from Γ, VASP relaxed seven defect structures with PBEsol, and then, with r²SCAN+rVV10, the best at each charge that the defect held. A relaxation stops, often at its first step in the second functional, once it is predicted to gain under 4 meV more in the first or 8 meV in the second, and that gain is counted. One that runs out of steps may have up to 50 meV left. The size correction (after Kumagai and Oba) uses a static permittivity of 14.2 to 15.8 by axis. Of three sites it is on the one that is lowest at a charge of +2, by 0.10 and 0.28 eV in PBEsol. Its other charges were started only there, and on another site its levels may differ. Of the four sites that Te has, only three were calculated.", "VASP then ran HSE06 on two of the defect's structures and on the perfect cell, with the atoms held. Those are the states that were stable in r²SCAN or might become so, and the hybrid hasn't tested any other charge. The valence-band top is the perfect cell's highest level, moved by r²SCAN's step from its k-point to the true top, and the gap of 1.4 eV is HSE06's by our DFT code. These values leave out spin–orbit coupling, which narrows the ground state's gap by 0.20 eV.", "As the Fermi level rises through the gap, the defect's charge goes from +2 to +1, then 0. (+2/+1) is shallow: no deeper state of its electron was found, and a hydrogen-like model with a calculated band mass of 0.44 free-electron masses binds it by roughly 0.11 eV. (+1/0) is shallow: no deeper state of its electron was found, and a hydrogen-like model with a calculated band mass of 0.44 free-electron masses binds it by roughly 0.027 eV. No negative state was found to be stable in the gap.", "Counting from the valence-band top, the study from r²SCAN+rVV10's energies, in the same gap, has (+2/+1) shallow, about 0.11 eV from the conduction-band bottom by a hydrogen-like model; (+1/0) shallow, about 0.027 eV from the conduction-band bottom by a hydrogen-like model.", "At a charge of +2, its 3 nearest Y (at first 3.08 Å away) move about 0.35 Å outwards, and its 2 nearest Ba (at first 3.53 Å away) move about 0.15 Å outwards.", "In HSE06 some of the charge is in a band at a charge of +1, so that state is left out.", "No run was made at a negative charge, since the search stops where PBEsol shows no level of the defect's own for more electrons, so such a state isn't ruled out.", "These further numbers aren't settled. A state at a charge of +1 isn't counted, since some of the charge is in a band. If it is counted, then by HSE06's own states, at +2 and +1, (+2/+1) lies 0.01 eV inside the conduction band. The energy of so spread an electron depends on the cell. At its one k-point, the perfect crystal's lowest empty level lies 0.31 eV above the conduction-band bottom, and the electron gains up to 0.04 eV by exchange with itself.", "The remaining notes are on the crystal's structure and ground state.", "The ground state's band edges weren't searched for again with spin–orbit coupling, so its gap with that may be too wide."]}, "run_times": {"this_property": ["Our DFT code, r²SCAN single point (28 atoms, 12 k-points): 37 s on 4 vCPUs (AMD EPYC).", "Our DFT code, r²SCAN single point (28 atoms, 60 k-points): 29 s on 16 vCPUs (AMD EPYC).", "Our DFT code, r²SCAN single point with band energies, 2 runs (28 atoms, 12 k-points): 16 s (bands at 7 k-points) and 62 s (bands at 76 k-points) on 16 vCPUs (AMD EPYC).", "Our DFT code, HSE06 single point with band energies (28 atoms, 6 k-points, bands at 2 k-points): 6.2 min on 32 vCPUs (Intel Xeon).", "Our DFT code, r²SCAN single point with band energies (28 atoms, 24 k-points, bands at 4 k-points): 62 s on 4 vCPUs (Intel Xeon Platinum 8259CL).", "Our DFT code, r²SCAN DFPT Γ-point phonons, permittivity and Born charges with their ground state (28 atoms, 24 k-points, further k-points of its own for the field's response): 13 s on one H100 GPU.", "pydefect, finite-size charge corrections, 8 runs: 2 to 4 s each on 4 vCPUs, summing to 20 s.", "Its runs, timed or not, include those on the perfect crystal, and the semilocal search for the defect's structures."]}}